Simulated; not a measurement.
{"material": "monolayer HfS₂ on Rh(110)", "family": "contacts to monolayer semiconductors", "design": {"channel": "HfS2", "contact": "Rh", "face": "(110)"}, "system": "monolayer HfS₂ on Rh(110)", "channel": "HfS₂", "contact": "Rh", "contact_structure": "fcc", "contact_face": "(110)", "method": "One unstrained sheet on a slab of the contact, relaxed in r²SCAN+rVV10 by our DFT code, with 0.1 eV of Gaussian smearing, from a structure that the learned potential PET-MAD had chosen and relaxed. The Fermi level and the electrostatic potential are from r²SCAN+rVV10 single points in our DFT code. The work of separation is from r²SCAN+rVV10 single points on the whole and its two parts, in our DFT code. The free sheet's HSE06 band edges, from our DFT code, with corrections for spin–orbit coupling and the k-mesh from r²SCAN+rVV10 in VASP 6.6.1 (our patched build), are placed by the electrostatic potential at the sheet's innermost atoms. The values are the cells' weighted mean. The sheet can shift the work function even of this contact's underside, so that is taken from a single point on each bare slab, with the contact's atoms left in place, in r²SCAN+rVV10 in our DFT code. The change in the vacuum level is counted from that bare underside too, so it includes any change that the sheet makes by moving the contact's top atoms.", "check_against_measurements": {"summary": "Against published spectra of 18 monolayers on clean conductors (such as those of Bruix et al.), hole barriers were 0.20 eV off (root mean square, and 0.64 at worst), and the change from one channel to another 0.13 eV off, while three monolayer transistors' electron barriers (Xing et al. and Liu et al.) were 0.16 to 0.63 eV under the calculated ones. The change from one contact to another is much less sure: in those spectra it was 0.23 eV off, no better than predicting no change (0.20), and in devices, mostly of thicker flakes that were calculated as one sheet, it was 0.34 eV off against 0.42, a gain that rests on one laboratory's series, with only 5 of 14 large calculated changes measured at half their size or more. One more measured contact gave no result, as its relaxation didn't settle. A later comparison, with one spectrum each of MoSSe, WSSe, PtTe₂, phosphorene, arsenene and PbI₂ (such as that of Sakano et al.), was worse: their hole barriers were 0.38 eV off (0.73 for phosphorene), and a change of channel 0.41 eV, against 0.73 for predicting none. Beyond those, only the dichalcogenides of Mo and W, PtSe₂, InSe and GaSe were compared. The other properties, the metallic compounds and most of the other contacts weren't.", "properties": {"electron barrier": {"bar": "missed, with an error of 0.23 eV in a change of contact in spectra, against 0.20 for predicting no change, though it met the bar in devices and, over all the spectra, for a change of channel", "least_change_taken_as_resolved": "0.45 eV"}, "hole barrier": {"bar": "missed, with an error of 0.23 eV in a change of contact in spectra, against 0.20 for predicting no change, though it met the bar in devices and, over all the spectra, for a change of channel", "least_change_taken_as_resolved": "0.45 eV"}}, "failed": {"a barrier's change between two contacts, against spectra": "an error in a change of 0.23 eV, against a bar of 0.40 and 0.20 for predicting no change, though it beat that against devices"}}, "limits": "This is an ideal, clean and static contact to an undoped sheet, unlike a metal that is evaporated straight onto one. The free sheet's edges are moved rigidly, which leaves out the contact's screening of the gap and the mixing of their states. Barriers read from transistors can be far lower. Only pure Fe, Co and Ni have spin, and no charge density wave is looked for, though a contact's free top layer can relax into one. A thin slab's work function and the change in its vacuum level swing with its thickness, and the sheet can settle differently on each slab. Here the two slabs' changes are 0.13 eV apart (2.8% of the work function).", "caution": "Some of these results are doubtful; see the notes after them.", "definitions": "The electron barrier is the sheet's conduction edge less the Fermi level, and the hole barrier the Fermi level less its valence edge. The spacing is between the two facing planes of atoms. The work of separation parts the two without letting either relax.", "free_sheet": {"structure": "1T", "lattice_A": [3.633, 3.633], "ionisation_energy_eV": 6.946, "electron_affinity_eV": 4.893}, "values": {"electron_barrier_eV": 0.588, "hole_barrier_eV": 1.465, "work_function_of_slab_underside_eV": 4.627, "vacuum_level_change_on_adding_sheet_eV": 0.531, "rigid_work_of_separation_J_per_m2": 2.216, "spacing_between_outer_planes_A": 1.664}, "cells": [{"contact_thickness": "6 planes", "contact_strains": [0.0443, -0.0407], "area_A2": 91.46, "weight": 0.5, "values": {"electron_barrier_eV": 0.577, "hole_barrier_eV": 1.476, "work_function_of_slab_underside_eV": 4.562, "vacuum_level_change_on_adding_sheet_eV": 0.597, "rigid_work_of_separation_J_per_m2": 2.181, "spacing_between_outer_planes_A": 1.692}, "largest_force_eV_per_A": 0.035, "structure_from_learned_potential": {"cell_A": [[0.0, 6.293, 0.0], [-14.533, 0.0, 0.0], [0.0, 0.0, 25.591]], "symbols": ["Hf", "S", "S", "Hf", "S", "S", "Hf", "S", "S", "Hf", "S", "S", "Hf", "S", "S", "Hf", "S", "S", "Hf", "S", "S", "Hf", "S", "S", "Rh", "Rh", "Rh", "Rh", "Rh", "Rh", "Rh", "Rh", "Rh", "Rh", "Rh", "Rh", "Rh", "Rh", "Rh", "Rh", "Rh", "Rh", "Rh", "Rh", "Rh", "Rh", "Rh", "Rh", "Rh", "Rh", "Rh", "Rh", "Rh", "Rh", "Rh", "Rh", "Rh", "Rh", "Rh", "Rh", "Rh", "Rh", "Rh", "Rh", "Rh", "Rh", "Rh", "Rh", "Rh", "Rh", "Rh", "Rh", "Rh", "Rh", "Rh", "Rh", "Rh", "Rh"], "positions_A": [[-19.802, 4.365, 16.978], [-20.07, 6.524, 18.198], [-17.85, 5.406, 15.624], [-21.594, 7.534, 16.289], [-21.869, 9.567, 17.809], [-19.481, 8.674, 15.393], [-16.177, 4.35, 17.258], [-16.184, 6.495, 18.591], [-14.581, 5.376, 15.617], [-18.016, 7.464, 17.102], [-18.118, 9.585, 18.532], [-16.191, 8.581, 15.765], [-12.588, 4.324, 16.837], [-12.313, 6.454, 18.152], [-11.144, 5.226, 15.009], [-14.337, 7.452, 17.078], [-14.232, 9.587, 18.487], [-12.914, 8.521, 15.297], [-9.009, 4.42, 16.188], [-8.928, 6.44, 17.637], [-6.646, 5.346, 15.076], [-10.801, 7.458, 16.263], [-10.585, 9.499, 17.794], [-8.886, 8.469, 14.735], [-0.052, 0.017, 13.519], [-1.637, 2.108, 13.49], [-4.952, -0.09, 13.612], [-3.222, 4.207, 13.544], [-6.378, 2.096, 13.6], [-9.644, 0.035, 13.776], [-8.032, 4.186, 13.667], [-11.378, 2.083, 13.586], [-12.875, 4.268, 13.792], [-12.152, -0.002, 12.202], [-13.733, 2.121, 12.218], [-2.446, -0.005, 12.231], [-0.799, 4.202, 12.229], [-4.036, 2.084, 12.233], [-7.278, -0.011, 12.214], [-5.637, 4.181, 12.176], [-8.882, 2.098, 12.231], [-10.488, 4.22, 12.224], [-9.689, 6.293, 10.934], [-11.303, 2.098, 10.934], [-14.533, 6.293, 10.934], [-12.918, 4.195, 10.934], [-1.615, 2.098, 10.934], [-4.844, 6.293, 10.934], [-3.23, 4.195, 10.934], [-6.459, 2.098, 10.934], [-8.074, 4.195, 10.934], [-7.266, 0.0, 9.558], [-8.881, 2.098, 9.558], [-12.111, 6.293, 9.558], [-10.496, 4.195, 9.558], [-13.726, 2.098, 9.558], [-2.422, 6.293, 9.558], [-0.807, 4.195, 9.558], [-4.037, 2.098, 9.558], [-5.652, 4.195, 9.558], [-4.844, 0.0, 8.189], [-6.459, 2.098, 8.189], [-9.689, 0.0, 8.189], [-8.074, 4.195, 8.189], [-11.303, 2.098, 8.189], [0.0, 0.0, 8.189], [-12.918, 4.195, 8.189], [-1.615, 2.098, 8.189], [-3.23, 4.195, 8.189], [-2.422, 6.293, 7.0], [-4.037, 2.098, 7.0], [-7.266, 6.293, 7.0], [-5.652, 4.195, 7.0], [-8.881, 2.098, 7.0], [-12.111, 6.293, 7.0], [-10.496, 4.195, 7.0], [-13.726, 2.098, 7.0], [-0.807, 4.195, 7.0]]}, "structure_after_dft": {"cell_A": [[0.0, 6.293, 0.0], [-14.533, 0.0, 0.0], [0.0, 0.0, 25.591]], "symbols": ["Hf", "S", "S", "Hf", "S", "S", "Hf", "S", "S", "Hf", "S", "S", "Hf", "S", "S", "Hf", "S", "S", "Hf", "S", "S", "Hf", "S", "S", "Rh", "Rh", "Rh", "Rh", "Rh", "Rh", "Rh", "Rh", "Rh", "Rh", "Rh", "Rh", "Rh", "Rh", "Rh", "Rh", "Rh", "Rh", "Rh", "Rh", "Rh", "Rh", "Rh", "Rh", "Rh", "Rh", "Rh", "Rh", "Rh", "Rh", "Rh", "Rh", "Rh", "Rh", "Rh", "Rh", "Rh", "Rh", "Rh", "Rh", "Rh", "Rh", "Rh", "Rh", "Rh", "Rh", "Rh", "Rh", "Rh", "Rh", "Rh", "Rh", "Rh", "Rh"], "positions_A": [[-19.847, 4.256, 17.065], [-20.143, 6.464, 18.136], [-17.916, 5.298, 15.638], [-21.671, 7.455, 16.163], [-21.939, 9.475, 17.745], [-19.515, 8.606, 15.423], [-16.196, 4.286, 17.247], [-16.209, 6.427, 18.576], [-14.642, 5.343, 15.605], [-18.054, 7.375, 17.099], [-18.125, 9.49, 18.54], [-16.244, 8.501, 15.744], [-12.625, 4.298, 16.798], [-12.35, 6.408, 18.137], [-11.194, 5.219, 14.97], [-14.365, 7.416, 17.067], [-14.244, 9.554, 18.466], [-12.952, 8.483, 15.29], [-9.064, 4.385, 16.159], [-8.964, 6.391, 17.59], [-6.602, 5.227, 15.062], [-10.844, 7.446, 16.265], [-10.632, 9.478, 17.772], [-8.971, 8.47, 14.633], [-0.074, -0.015, 13.518], [-1.643, 2.112, 13.476], [-4.93, -0.093, 13.601], [-3.179, 4.227, 13.527], [-6.348, 2.082, 13.585], [-9.617, 0.022, 13.823], [-8.034, 4.168, 13.64], [-11.385, 2.061, 13.613], [-12.835, 4.276, 13.656], [-12.146, 0.009, 12.19], [-13.716, 2.11, 12.23], [-2.445, 0.0, 12.228], [-0.8, 4.201, 12.231], [-4.044, 2.088, 12.236], [-7.266, -0.033, 12.223], [-5.629, 4.179, 12.181], [-8.869, 2.084, 12.232], [-10.478, 4.226, 12.228], [-9.689, 6.293, 10.932], [-11.303, 2.098, 10.932], [-14.533, 6.293, 10.932], [-12.918, 4.195, 10.932], [-1.615, 2.098, 10.932], [-4.844, 6.293, 10.932], [-3.23, 4.195, 10.932], [-6.459, 2.098, 10.932], [-8.074, 4.195, 10.932], [-7.266, 0.0, 9.57], [-8.881, 2.098, 9.57], [-12.111, 6.293, 9.57], [-10.496, 4.195, 9.57], [-13.726, 2.098, 9.57], [-2.422, 6.293, 9.57], [-0.807, 4.195, 9.57], [-4.037, 2.098, 9.57], [-5.652, 4.195, 9.57], [-4.844, 0.0, 8.205], [-6.459, 2.098, 8.205], [-9.689, 0.0, 8.205], [-8.074, 4.195, 8.205], [-11.303, 2.098, 8.205], [0.0, 0.0, 8.205], [-12.918, 4.195, 8.205], [-1.615, 2.098, 8.205], [-3.23, 4.195, 8.205], [-2.422, 6.293, 7.018], [-4.037, 2.098, 7.018], [-7.266, 6.293, 7.018], [-5.652, 4.195, 7.018], [-8.881, 2.098, 7.018], [-12.111, 6.293, 7.018], [-10.496, 4.195, 7.018], [-13.726, 2.098, 7.018], [-0.807, 4.195, 7.018]]}}, {"contact_thickness": "7 planes", "contact_strains": [0.0443, -0.0407], "area_A2": 91.46, "weight": 0.5, "values": {"electron_barrier_eV": 0.598, "hole_barrier_eV": 1.455, "work_function_of_slab_underside_eV": 4.692, "vacuum_level_change_on_adding_sheet_eV": 0.466, "rigid_work_of_separation_J_per_m2": 2.251, "spacing_between_outer_planes_A": 1.637}, "largest_force_eV_per_A": 0.014, "structure_from_learned_potential": {"cell_A": [[0.0, 6.293, 0.0], [-14.533, 0.0, 0.0], [0.0, 0.0, 26.936]], "symbols": ["Hf", "S", "S", "Hf", "S", "S", "Hf", "S", "S", "Hf", "S", "S", "Hf", "S", "S", "Hf", "S", "S", "Hf", "S", "S", "Hf", "S", "S", "Rh", "Rh", "Rh", "Rh", "Rh", "Rh", "Rh", "Rh", "Rh", "Rh", "Rh", "Rh", "Rh", "Rh", "Rh", "Rh", "Rh", "Rh", "Rh", "Rh", "Rh", "Rh", "Rh", "Rh", "Rh", "Rh", "Rh", "Rh", "Rh", "Rh", "Rh", "Rh", "Rh", "Rh", "Rh", "Rh", "Rh", "Rh", "Rh", "Rh", "Rh", "Rh", "Rh", "Rh", "Rh", "Rh", "Rh", "Rh", "Rh", "Rh", "Rh", "Rh", "Rh", "Rh", "Rh", "Rh", "Rh", "Rh", "Rh", "Rh", "Rh", "Rh", "Rh"], "positions_A": [[-12.962, 0.165, 18.596], [-12.97, 2.306, 19.936], [-11.366, 1.19, 16.963], [-14.796, 3.28, 18.443], [-14.9, 5.401, 19.876], [-12.97, 4.392, 17.109], [-9.378, 0.133, 18.18], [-9.099, 2.264, 19.501], [-7.931, 1.042, 16.357], [-11.122, 3.266, 18.428], [-11.02, 5.402, 19.834], [-9.71, 4.328, 16.637], [-5.796, 0.242, 17.531], [-5.705, 2.263, 18.971], [-3.422, 1.157, 16.417], [-7.593, 3.27, 17.616], [-7.368, 5.315, 19.136], [-5.692, 4.286, 16.05], [-2.046, 0.183, 18.323], [-2.326, 2.347, 19.526], [-0.099, 1.226, 16.962], [-3.841, 3.354, 17.604], [-4.119, 5.38, 19.135], [-1.712, 4.502, 16.729], [0.007, 0.002, 14.909], [-1.728, 2.007, 15.006], [-4.807, -0.004, 15.026], [-3.172, 4.189, 14.966], [-6.406, 2.125, 15.152], [-9.655, 0.068, 15.169], [-8.129, 4.179, 14.964], [-11.358, 2.122, 14.875], [-12.944, 4.204, 14.84], [-12.104, 0.01, 13.59], [-13.756, 2.09, 13.592], [-2.4, -0.013, 13.535], [-0.81, 4.179, 13.59], [-4.039, 2.087, 13.568], [-7.261, 0.027, 13.577], [-5.651, 4.194, 13.592], [-8.928, 2.096, 13.562], [-10.501, 4.221, 13.575], [-9.689, 6.293, 12.249], [-11.303, 2.098, 12.249], [-14.533, 6.293, 12.249], [-12.918, 4.195, 12.249], [-1.615, 2.098, 12.249], [-4.844, 6.293, 12.249], [-3.23, 4.195, 12.249], [-6.459, 2.098, 12.249], [-8.074, 4.195, 12.249], [-7.266, 0.0, 10.926], [-8.881, 2.098, 10.926], [-12.111, 6.293, 10.926], [-10.496, 4.195, 10.926], [-13.726, 2.098, 10.926], [-2.422, 6.293, 10.926], [-0.807, 4.195, 10.926], [-4.037, 2.098, 10.926], [-5.652, 4.195, 10.926], [-4.844, 0.0, 9.566], [-6.459, 2.098, 9.566], [-9.689, 0.0, 9.566], [-8.074, 4.195, 9.566], [-11.303, 2.098, 9.566], [0.0, 0.0, 9.566], [-12.918, 4.195, 9.566], [-1.615, 2.098, 9.566], [-3.23, 4.195, 9.566], [-2.422, 6.293, 8.213], [-4.037, 2.098, 8.213], [-7.266, 6.293, 8.213], [-5.652, 4.195, 8.213], [-8.881, 2.098, 8.213], [-12.111, 6.293, 8.213], [-10.496, 4.195, 8.213], [-13.726, 2.098, 8.213], [-0.807, 4.195, 8.213], [-14.533, 0.0, 7.0], [-1.615, 2.098, 7.0], [-4.844, 0.0, 7.0], [-3.23, 4.195, 7.0], [-6.459, 2.098, 7.0], [-9.689, 0.0, 7.0], [-8.074, 4.195, 7.0], [-11.303, 2.098, 7.0], [-12.918, 4.195, 7.0]]}, "structure_after_dft": {"cell_A": [[0.0, 6.293, 0.0], [-14.533, 0.0, 0.0], [0.0, 0.0, 26.936]], "symbols": ["Hf", "S", "S", "Hf", "S", "S", "Hf", "S", "S", "Hf", "S", "S", "Hf", "S", "S", "Hf", "S", "S", "Hf", "S", "S", "Hf", "S", "S", "Rh", "Rh", "Rh", "Rh", "Rh", "Rh", "Rh", "Rh", "Rh", "Rh", "Rh", "Rh", "Rh", "Rh", "Rh", "Rh", "Rh", "Rh", "Rh", "Rh", "Rh", "Rh", "Rh", "Rh", "Rh", "Rh", "Rh", "Rh", "Rh", "Rh", "Rh", "Rh", "Rh", "Rh", "Rh", "Rh", "Rh", "Rh", "Rh", "Rh", "Rh", "Rh", "Rh", "Rh", "Rh", "Rh", "Rh", "Rh", "Rh", "Rh", "Rh", "Rh", "Rh", "Rh", "Rh", "Rh", "Rh", "Rh", "Rh", "Rh", "Rh", "Rh", "Rh"], "positions_A": [[-12.969, 0.059, 18.592], [-12.977, 2.205, 19.897], [-11.427, 1.092, 16.919], [-14.822, 3.163, 18.428], [-14.898, 5.27, 19.878], [-13.026, 4.286, 17.072], [-9.419, 0.066, 18.123], [-9.129, 2.18, 19.451], [-7.959, 1.007, 16.307], [-11.147, 3.182, 18.361], [-11.012, 5.314, 19.789], [-9.743, 4.247, 16.591], [-5.837, 0.166, 17.49], [-5.735, 2.178, 18.917], [-3.362, 1.007, 16.399], [-7.622, 3.225, 17.6], [-7.414, 5.259, 19.093], [-5.733, 4.262, 15.938], [-2.079, 0.039, 18.397], [-2.381, 2.25, 19.459], [-0.145, 1.081, 16.973], [-3.898, 3.235, 17.488], [-4.176, 5.258, 19.068], [-1.738, 4.398, 16.742], [0.048, 0.021, 14.888], [-1.713, 2.007, 15.028], [-4.811, -0.024, 14.991], [-3.173, 4.17, 14.96], [-6.374, 2.103, 15.193], [-9.638, 0.06, 15.085], [-8.112, 4.164, 14.982], [-11.382, 2.105, 14.884], [-12.957, 4.212, 14.82], [-12.095, 0.013, 13.584], [-13.774, 2.095, 13.582], [-2.391, -0.008, 13.541], [-0.835, 4.188, 13.592], [-4.025, 2.058, 13.574], [-7.255, 0.042, 13.581], [-5.652, 4.177, 13.578], [-8.923, 2.098, 13.554], [-10.477, 4.21, 13.58], [-9.689, 6.293, 12.246], [-11.303, 2.098, 12.246], [-14.533, 6.293, 12.246], [-12.918, 4.195, 12.246], [-1.615, 2.098, 12.246], [-4.844, 6.293, 12.246], [-3.23, 4.195, 12.246], [-6.459, 2.098, 12.246], [-8.074, 4.195, 12.246], [-7.266, 0.0, 10.94], [-8.881, 2.098, 10.94], [-12.111, 6.293, 10.94], [-10.496, 4.195, 10.94], [-13.726, 2.098, 10.94], [-2.422, 6.293, 10.94], [-0.807, 4.195, 10.94], [-4.037, 2.098, 10.94], [-5.652, 4.195, 10.94], [-4.844, 0.0, 9.578], [-6.459, 2.098, 9.578], [-9.689, 0.0, 9.578], [-8.074, 4.195, 9.578], [-11.303, 2.098, 9.578], [0.0, 0.0, 9.578], [-12.918, 4.195, 9.578], [-1.615, 2.098, 9.578], [-3.23, 4.195, 9.578], [-2.422, 6.293, 8.237], [-4.037, 2.098, 8.237], [-7.266, 6.293, 8.237], [-5.652, 4.195, 8.237], [-8.881, 2.098, 8.237], [-12.111, 6.293, 8.237], [-10.496, 4.195, 8.237], [-13.726, 2.098, 8.237], [-0.807, 4.195, 8.237], [-14.533, 0.0, 7.027], [-1.615, 2.098, 7.027], [-4.844, 0.0, 7.027], [-3.23, 4.195, 7.027], [-6.459, 2.098, 7.027], [-9.689, 0.0, 7.027], [-8.074, 4.195, 7.027], [-11.303, 2.098, 7.027], [-12.918, 4.195, 7.027]]}}], "notes_on_the_results": {"notes": ["in the first cell, the atoms of the sheet's lowest plane lie from 1.03 to 2.14 Å over the contact's top plane, and the barriers are means over places that differ by up to 0.36 eV", "in the second cell, the atoms of the sheet's lowest plane lie from 0.96 to 2.09 Å over the contact's top plane, and the barriers are means over places that differ by up to 0.32 eV", "a bond in the sheet has changed by over 10%, so the barriers only say where the free sheet's edges would lie"]}, "run_times": ["starting structure from the learned potential PET-MAD, 2 runs (78 to 87 atoms): 100 to 122 s each on 16 vCPUs (AMD EPYC).", "r²SCAN+rVV10 relaxation in our DFT code, 2 runs (78 to 87 atoms): 714 to 940 s each on 16 vCPUs (AMD EPYC).", "r²SCAN+rVV10 single point in our DFT code, 2 runs (78 to 87 atoms): 109 to 130 s each on 60 vCPUs (AMD EPYC, Intel Xeon).", "r²SCAN+rVV10 single points on the whole and its two parts in our DFT code, 2 runs (78 to 87 atoms): 164 to 287 s each on 16 vCPUs (AMD EPYC).", "single point in r²SCAN+rVV10, in our DFT code, 2 runs (54 to 63 atoms): 64 to 96 s each on 16 vCPUs (AMD EPYC)."]}